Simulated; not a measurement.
{"formula": "Co5Pt2", "space_group": "C2/m", "property": "plasma frequency and Fermi velocity", "method": {"name": "r²SCAN", "program": "The DFT code and BoltzTraP2 26.3.1", "known_error": "In our tests on 28 metals, its plasma frequencies missed the measured ones by 13% in the median and were mostly too high, most of all in the magnets Fe and FeSn, at 1.7 and 2.6 times the measured."}, "notes": ["BoltzTraP2 interpolated the bands from 15238 irreducible k-points. The sums over the Fermi surface are at 300 K, without spin–orbit coupling. The plasma frequency is Drude's, unscreened. All electrons are taken to have one mean free path λ, which isn't calculated. Correlations that make electrons heavier are left out.", "These are the figures of the magnetic order that is given, and can change much with that order.", "The remaining notes are on the crystal's structure and ground state.", "r²SCAN puts the magnetic metals Cr, Fe and Co too low in energy beside many of their compounds, so one that has been made can seem unstable, most of all where that element is among its competing phases.", "r²SCAN can give a metal moments that are too large, or that the real one lacks, and can choose the wrong order."], "values": {"plasma_frequency_eV": 5.55, "rms_fermi_velocity_1e5_m_per_s": 4.3, "resistivity_times_mean_free_path_1e-16_ohm_m2": 8.94, "lowest_plasma_frequency_eV": 5.29, "highest_plasma_frequency_eV": 5.8, "resistivity_times_mean_free_path_along_best_axis_1e-16_ohm_m2": 8.25, "resistivity_times_mean_free_path_along_worst_axis_1e-16_ohm_m2": 9.73, "spin_polarisation_of_current_percent": 46}, "structure": {"cell": {"a": 8.197, "b": 3.654, "c": 5.804, "beta": 98.7}, "sites": [["Co", "2a", 0, 0, 0], ["Co", "4i", 0.1498, 0, 0.4258], ["Co", "4i", 0.2865, 0, 0.8563], ["Pt", "4i", 0.4278, 0, 0.2789]], "relaxed_in": "r²SCAN", "starting_structure": "a calculated one from the Alexandria database"}, "ground_state": {"method": "r²SCAN", "program": "dft", "energy_above_hull_meV_per_atom": 56, "magnetic_order": "ferromagnetic"}, "notes_on_the_results": {"notes": ["The plasma frequency is 5.80 eV at 4° from a, 5.56 along b and 5.29 at 4° from the normal to the ab plane, with a root mean square of 5.55.", "The resistivity times λ is 8.25 × 10⁻¹⁶ Ω m² along b, 8.96 along a and 9.73 normal to the ab plane, with a harmonic mean of 8.94.", "The mean plasma frequency is 4.74 eV for the majority spin and 2.88 eV for the minority spin, which add in squares. In these sums the two spins have 0.14 and 0.64 states per eV and atom, with root-mean-square velocities of 8.76 and 2.46 × 10⁵ m/s. With one relaxation time, the current's spin polarisation is 46%, in favour of the majority spin."]}, "run_times": {"this_property": ["r²SCAN single point with band energies, 52 runs (7 atoms, 980 k-points, spin-polarised): from 15 s (bands at 320 k-points) to 65 s (bands at 508 k-points) on 16 vCPUs, summing to 22 min.", "BoltzTraP2, band interpolation and Boltzmann transport, 3 runs (7 atoms, 14 bands): from 32 s (239 irreducible k-points) to 42 s (1,796 irreducible k-points) on 4 vCPUs (AMD EPYC), summing to 1.8 min.", "BoltzTraP2, band interpolation and Boltzmann transport, 2 runs (7 atoms, 14 bands): 88 s (5,330 irreducible k-points) and 12 min (15,238 irreducible k-points) on 32 vCPUs (Intel Xeon).", "Together these used 13 vCPU-hours."]}}